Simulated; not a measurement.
{"material": "amorphous SiO₂/largely crystalline HfO₂ with an oxide layer of 75% Li and 25% Sc", "family": "dipole layers between amorphous silica and largely crystalline hafnia", "design": {"dopant": "Li", "codopant": "Sc", "share": 25}, "added_cations_1e14_per_cm2": {"Li": 5.44, "Sc": 1.81}, "method": "Learned potentials made this structure. NEP89 quenched the two films, and PET-MAD relaxed them, and then, with every mass set to 25 u, melted the middle of the stack at 5000 K, held it at 3200 K for 4.5 ps, cooled it to 1400 K in 9 ps and then to 100 K, and relaxed it. r²SCAN at 500 eV (PAW, Γ point, dipole correction) then relaxed it for up to 12 steps, towards 0.12 eV/Å. Atoms tagged 0 stayed where the potentials put them, and those tagged 2 moved as one body. The undoped stacks' and crystalline oxides' values were calculated beforehand in the DFT code, with the same PAW files. A threshold shift is the vacuum step of a blank, which is the same stack with a layer of HfO₂, less this stack's.", "check_against_measurements": "This method missed its check: for six elements, differences between mean shifts were 0.32 V off, where 0.25 was allowed and predicting no change gives 0.44. That supports a large change's direction, and not its size. The other quantities are unchecked. No measured shift was compared for Li. Measured with Sc alone, in other stacks: −0.05 V for a whole film of its oxide, with fixed charge taken out (Adachi et al., ECS Transactions 11(4), 157, 2007).", "limits": "There is no silicon channel, gate metal or fixed charge, and the layer was put at the interface by hand. The potentials have no explicit long-range electrostatics. PET-MAD's energies favour large dipoles more than r²SCAN's do, so it probably exaggerates differences between layers. The slab's free faces can set its gap. The melt's height is fixed by an assumed volume for each oxide, which the added thickness mostly repeats.", "note": "This is one small glass. Its step scatters from glass to glass by 0.6 to 1.2 V, depending on the layer, so only the mean of many is a prediction. A state's shares are as the DFT code divides it among the atoms, and another division would give other shares.", "zero_of_the_shifts": "The blank only adds HfO₂ to HfO₂, which should shift nothing, yet its vacuum step lies 0.26 ± 0.05 V from that of the stack with no layer, for an unknown cause. So the zero of these shifts is unsure by about that much, and those from the blank were mostly more negative than the measured ones.", "threshold_shift_of_all_cells_V": {"mean": -0.676, "standard_error": 0.066, "cells": 127, "mean_from_the_stack_with_no_layer": -0.414}, "r2SCAN": {"vacuum_step_hafnia_less_silica_eV": -1.274, "slab_gap_eV": 4.102, "highest_filled_state_shares": {"O": 0.96, "Si": 0.0, "Hf": 0.04, "Li": 0.0, "Sc": 0.0}, "lowest_empty_state_shares": {"O": 0.43, "Si": 0.01, "Hf": 0.55, "Li": 0.02, "Sc": 0.0}, "threshold_shift_V": -0.154, "largest_force_left_eV_per_angstrom": 0.074, "dopants": {"Li": {"effective_coordination_number": 3.43, "oxygen_bond_angstrom": 1.953, "share_of_its_oxygens_on_Si": 0.24, "share_of_its_oxygens_on_Hf": 0.9}, "Sc": {"effective_coordination_number": 4.01, "oxygen_bond_angstrom": 2.011, "share_of_its_oxygens_on_Si": 0.6, "share_of_its_oxygens_on_Hf": 0.5}}, "Si_O_Si_bridges": 43, "oxygens_on_one_Si": 10, "O_O_bonds": 0}, "structure_from_the_learned_potentials": {"cell_angstrom": [10.5, 10.5, 28.0], "elements": "O Si Si Si O O O Si O O O Si Si O Si O Si Si Si O Si O O Si O O O Si Si O O O O O Si O O Si O O Si O O O O Si O O Si O O O O Si O Si O O O Si Si O O Si O O O O O O O O O O O O O O O Hf O O O Hf O O O Hf O O Hf O Hf O O O O Hf O O O Hf O O Hf O O Hf Hf Hf O O O Hf O Hf O O O O O Hf Hf Hf Hf O O O Hf Hf O O Hf O O O Hf Hf Hf O Hf O O O O O Li Li Li Sc Sc O O Li Li O O Li", "tags": "00111100000110111001000110100110001110100111110011010100111110001101111012212111111212121221211121122221122121122121221212122111122212221121222111111111111111", "positions_angstrom": [[3.377, 3.662, 6.016], [4.443, 4.417, 6.999], [7.294, 6.725, 9.076], [5.063, 3.902, 12.6], [7.678, 7.002, 12.854], [2.623, 6.92, 11.558], [4.053, 10.207, 8.464], [3.452, 9.07, 7.461], [10.32, 10.194, 5.829], [0.429, 7.787, 7.112], [9.6, 4.135, 7.327], [1.127, 10.01, 13.204], [5.009, 0.092, 9.756], [0.727, 4.237, 5.372], [3.607, 6.902, 15.382], [4.999, 3.792, 11.0], [1.035, 7.298, 11.435], [1.226, 7.245, 8.461], [0.24, 4.218, 8.446], [3.71, 7.45, 13.832], [5.361, 7.169, 6.944], [0.87, 9.965, 8.284], [9.397, 2.346, 5.338], [7.559, 8.649, 13.066], [0.613, 1.341, 10.154], [4.699, 8.564, 6.557], [9.041, 3.974, 12.256], [9.644, 3.925, 5.74], [10.428, 0.563, 8.959], [0.748, 8.599, 12.411], [9.08, 10.434, 9.565], [4.219, 6.012, 6.877], [7.773, 5.666, 7.971], [6.551, 6.678, 5.952], [1.64, 1.897, 11.246], [7.918, 1.607, 14.333], [10.195, 3.946, 9.917], [0.819, 9.331, 6.784], [5.23, 1.695, 9.479], [2.749, 7.837, 8.299], [1.814, 3.294, 6.218], [8.247, 7.98, 9.432], [1.912, 0.63, 12.265], [2.246, 9.624, 14.342], [6.49, 4.741, 12.841], [3.808, 6.461, 12.514], [6.019, 4.172, 6.607], [0.948, 5.666, 8.557], [7.939, 9.449, 10.076], [6.491, 9.937, 9.592], [9.992, 1.498, 7.706], [8.43, 8.928, 14.396], [1.41, 1.772, 5.808], [4.3, 2.967, 9.79], [2.364, 9.515, 6.333], [7.235, 5.285, 6.462], [5.217, 6.758, 11.79], [2.93, 2.391, 10.426], [0.727, 7.778, 9.929], [10.389, 4.295, 11.505], [6.702, 6.097, 11.934], [4.112, 3.984, 8.524], [5.928, 7.349, 8.472], [10.37, 1.303, 6.124], [7.201, 5.856, 10.443], [1.049, 3.217, 12.005], [1.483, 3.366, 7.816], [8.03, 9.372, 11.704], [4.463, 10.238, 11.238], [0.286, 5.884, 11.756], [3.842, 4.919, 13.028], [8.346, 4.826, 5.345], [9.954, 1.417, 16.614], [3.404, 5.334, 20.844], [10.402, 0.083, 20.841], [8.603, 1.172, 19.041], [6.902, 7.861, 20.654], [3.498, 4.154, 17.804], [8.763, 6.506, 19.06], [3.699, 8.423, 18.614], [4.964, 6.799, 18.958], [1.612, 1.469, 19.005], [1.649, 8.835, 18.294], [10.404, 3.86, 22.23], [3.584, 10.28, 17.697], [8.652, 2.566, 22.601], [5.198, 2.615, 13.5], [1.653, 1.197, 21.124], [4.784, 0.207, 14.816], [5.152, 7.819, 22.61], [3.404, 3.859, 22.227], [7.114, 0.418, 16.501], [5.155, 1.196, 21.124], [9.433, 4.387, 15.19], [1.514, 6.351, 19.015], [7.699, 6.914, 16.499], [3.402, 2.608, 20.64], [9.017, 0.193, 15.364], [5.284, 1.183, 18.999], [1.657, 5.006, 22.661], [3.403, 0.081, 20.838], [8.653, 6.452, 21.141], [1.652, 2.566, 22.595], [4.926, 2.45, 16.66], [8.589, 5.055, 16.809], [8.653, 10.263, 22.658], [10.404, 5.336, 20.848], [6.948, 7.288, 18.385], [10.402, 9.116, 22.236], [1.916, 9.92, 16.413], [3.458, 8.146, 16.436], [5.153, 2.565, 22.596], [10.396, 2.611, 20.643], [5.293, 4.476, 16.819], [5.154, 5.005, 22.66], [10.264, 7.994, 18.313], [10.394, 7.863, 20.655], [8.65, 7.82, 22.616], [10.431, 0.263, 13.947], [6.902, 2.609, 20.641], [2.229, 1.36, 16.403], [8.652, 1.199, 21.126], [7.0, 0.084, 18.458], [5.155, 6.448, 21.138], [6.904, 3.858, 22.229], [10.332, 6.353, 17.049], [5.726, 8.976, 18.088], [6.862, 3.876, 15.63], [5.996, 1.689, 15.146], [3.403, 9.114, 22.233], [6.905, 5.334, 20.846], [1.654, 10.261, 22.655], [10.262, 2.226, 18.404], [5.152, 10.261, 22.656], [1.65, 7.82, 22.608], [8.655, 5.007, 22.662], [1.817, 5.256, 17.383], [3.436, 1.82, 18.061], [6.903, 9.114, 22.236], [10.405, 9.194, 16.457], [1.653, 6.449, 21.138], [6.904, 0.081, 20.841], [3.401, 7.859, 20.653], [8.351, 8.945, 18.414], [9.007, 3.843, 18.371], [6.024, 8.863, 13.444], [4.982, 9.697, 16.393], [0.815, 2.497, 15.777], [10.131, 5.161, 19.076], [8.186, 3.613, 13.947], [4.287, 9.753, 13.171], [0.835, 3.639, 17.371], [2.402, 5.881, 15.586], [9.41, 7.68, 15.526], [7.351, 3.874, 19.318], [5.017, 6.161, 15.704], [6.69, 5.075, 18.018], [6.584, 7.134, 15.021]]}, "structure_after_r2SCAN": {"cell_angstrom": [10.5, 10.5, 28.0], "elements": "O Si Si Si O O O Si O O O Si Si O Si O Si Si Si O Si O O Si O O O Si Si O O O O O Si O O Si O O Si O O O O Si O O Si O O O O Si O Si O O O Si Si O O Si O O O O O O O O O O O O O O O Hf O O O Hf O O O Hf O O Hf O Hf O O O O Hf O O O Hf O O Hf O O Hf Hf Hf O O O Hf O Hf O O O O O Hf Hf Hf Hf O O O Hf Hf O O Hf O O O Hf Hf Hf O Hf O O O O O Li Li Li Sc Sc O O Li Li O O Li", "tags": "00111100000110111001000110100110001110100111110011010100111110001101111012212111111212121221211121122221122121122121221212122111122212221121222111111111111111", "positions_angstrom": [[3.377, 3.662, 6.016], [4.443, 4.417, 6.999], [7.314, 6.755, 9.051], [4.98, 4.04, 12.524], [7.62, 7.08, 12.871], [2.634, 7.088, 11.366], [4.053, 10.207, 8.464], [3.452, 9.07, 7.461], [10.32, 10.194, 5.829], [0.429, 7.787, 7.112], [9.6, 4.135, 7.327], [1.06, 10.092, 13.135], [5.03, 0.123, 9.712], [0.727, 4.237, 5.372], [3.441, 7.094, 15.218], [5.026, 3.869, 10.934], [1.024, 7.374, 11.374], [1.226, 7.245, 8.461], [0.24, 4.218, 8.446], [3.606, 7.632, 13.661], [5.361, 7.169, 6.944], [0.87, 9.965, 8.284], [9.397, 2.346, 5.338], [7.466, 8.732, 13.027], [0.642, 1.373, 10.116], [4.699, 8.564, 6.557], [9.015, 4.14, 12.205], [9.644, 3.925, 5.74], [10.428, 0.563, 8.959], [0.718, 8.666, 12.351], [9.092, 10.467, 9.601], [4.219, 6.012, 6.877], [7.773, 5.666, 7.971], [6.551, 6.678, 5.952], [1.637, 1.944, 11.226], [7.795, 1.757, 14.172], [10.201, 3.96, 9.916], [0.819, 9.331, 6.784], [5.234, 1.726, 9.453], [2.749, 7.837, 8.299], [1.814, 3.294, 6.218], [8.259, 8.028, 9.345], [1.932, 0.66, 12.214], [2.134, 9.735, 14.313], [6.415, 4.849, 12.795], [3.786, 6.628, 12.358], [6.019, 4.172, 6.607], [0.948, 5.666, 8.557], [7.918, 9.477, 10.007], [6.5, 9.982, 9.466], [9.992, 1.498, 7.706], [8.384, 9.08, 14.294], [1.41, 1.772, 5.808], [4.31, 2.989, 9.784], [2.364, 9.515, 6.333], [7.235, 5.285, 6.462], [5.227, 6.889, 11.687], [2.946, 2.451, 10.455], [0.646, 7.812, 9.877], [10.4, 4.356, 11.49], [6.686, 6.192, 11.898], [4.112, 3.984, 8.524], [5.928, 7.349, 8.472], [10.37, 1.303, 6.124], [7.256, 5.931, 10.442], [1.01, 3.235, 12.004], [1.483, 3.366, 7.816], [7.898, 9.393, 11.63], [4.502, 10.272, 11.192], [0.371, 5.925, 11.734], [3.765, 5.088, 12.87], [8.346, 4.826, 5.345], [9.886, 1.576, 16.435], [3.235, 5.511, 20.662], [10.234, 0.26, 20.659], [8.45, 1.353, 18.861], [6.734, 8.039, 20.472], [3.324, 4.366, 17.563], [8.596, 6.678, 18.874], [3.535, 8.612, 18.448], [4.797, 6.984, 18.783], [1.442, 1.626, 18.823], [1.493, 9.019, 18.159], [10.235, 4.037, 22.048], [3.408, 10.48, 17.544], [8.483, 2.744, 22.419], [5.021, 2.766, 13.439], [1.485, 1.374, 20.941], [4.696, 0.365, 14.702], [4.984, 7.996, 22.427], [3.235, 4.036, 22.044], [7.028, 0.594, 16.358], [4.986, 1.373, 20.942], [9.348, 4.502, 15.107], [1.361, 6.524, 18.832], [7.519, 7.093, 16.325], [3.233, 2.785, 20.458], [8.902, 0.364, 15.208], [5.125, 1.357, 18.834], [1.488, 5.184, 22.478], [3.235, 0.258, 20.656], [8.485, 6.629, 20.959], [1.484, 2.743, 22.412], [4.82, 2.619, 16.542], [8.423, 5.23, 16.661], [8.485, 10.44, 22.475], [10.236, 5.513, 20.666], [6.78, 7.473, 18.207], [10.234, 9.293, 22.054], [1.73, 10.165, 16.321], [3.344, 8.316, 16.296], [4.985, 2.742, 22.414], [10.227, 2.789, 20.46], [5.149, 4.648, 16.658], [4.985, 5.183, 22.477], [10.097, 8.188, 18.16], [10.226, 8.04, 20.473], [8.482, 7.997, 22.434], [10.341, 0.386, 13.789], [6.733, 2.787, 20.459], [2.114, 1.601, 16.226], [8.484, 1.377, 20.944], [6.846, 0.26, 18.308], [4.987, 6.625, 20.955], [6.736, 4.036, 22.047], [10.164, 6.549, 16.876], [5.56, 9.17, 17.935], [6.748, 4.043, 15.496], [5.891, 1.852, 15.045], [3.235, 9.292, 22.051], [6.737, 5.512, 20.664], [1.486, 10.439, 22.472], [10.106, 2.409, 18.229], [4.984, 10.439, 22.473], [1.482, 7.997, 22.426], [8.487, 5.185, 22.479], [1.633, 5.476, 17.174], [3.284, 2.027, 17.889], [6.735, 9.291, 22.053], [10.232, 9.379, 16.35], [1.485, 6.626, 20.956], [6.736, 0.259, 20.659], [3.232, 8.037, 20.47], [8.186, 9.125, 18.283], [8.831, 4.014, 18.211], [5.942, 8.911, 13.473], [4.817, 9.855, 16.26], [0.691, 2.76, 15.609], [9.987, 5.344, 18.889], [8.103, 3.754, 13.853], [4.21, 9.85, 13.116], [0.68, 3.846, 17.254], [2.181, 6.135, 15.366], [9.29, 7.834, 15.419], [7.179, 4.053, 19.142], [4.825, 6.294, 15.515], [6.52, 5.264, 17.867], [6.39, 7.276, 14.855]]}, "run_times": ["melt and quench of 2 cells with the learned potential PET-MAD, 64 runs (158 atoms): 2,094 to 6,253 s each on 4 vCPUs (AMD EPYC, Intel Xeon).", "r²SCAN relaxation, 127 runs (158 atoms): 86 to 1,004 s each on 16 vCPUs (AMD EPYC, Intel Xeon).", "HSE06 single point, 4 runs (158 atoms): 359 to 595 s each on 16 vCPUs (AMD EPYC, Intel Xeon)."]}